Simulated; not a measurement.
{"formula": "Mn4Pd7Pt", "space_group": "P-1", "property": "magnetic ground state among collinear orders", "method": {"name": "r²SCAN", "program": "dft", "known_error": "On metals of V to Ni other than oxides and halides in our tests, it told rightly whether a magnet has a net moment or is an antiferromagnet in 82 of 96, made strong magnets' net moments 14% too large on average, and gave moments to 13 of 22 that have no magnetic order. Its competing phases and elements may have used any of our builds. Put on one zero, their energies agreed within 0.13 meV per atom in nine of ten, but about one magnetic run in fifty ended in another state."}, "notes": ["The moments are spins alone, and a site's is that within a sphere whose radius is about 0.4 of its atom's shortest bond.", "A label such as Mn1 counts that element's sites, in the structure's order.", "The values with spin–orbit coupling rest on a further run, with no atom moved and the spins started along c. All the others leave it out.", "Plain r²SCAN's moments in the antiferromagnetic metals that we tested were about right where the measured ones are large, but 1 to 2 μB too high where those are about 2 μB or less. Plain r²SCAN also gives moments, small or large, to many metals that have no magnetic order.", "r²SCAN's large moments on Mn made several metals' volumes over 5% too large in our tests."], "caution": "Some of these results are doubtful; see the notes after them.", "values": {"magnetic_order": "antiferromagnetic", "kind_of_order_is_decided_in_this_method": true, "net_moment_μB_per_formula_unit": 0.0, "site_moments_μB": {"Mn1": [4.11, -4.11], "Mn2": [4.1, -4.1]}, "with_spin_orbit": {"sizes_of_spin_moments_μB": {"Mn": 4.1}}, "without_it_on_the_same_k_points": {"sizes_of_spin_moments_μB": {"Mn": 4.1}}, "list_of_orders": [{"order": "the ground state's order (spins opposed in all of the Mn2–Mn2 pairs at 2.87 Å and half of the Mn1–Mn2 pairs at 2.96 Å)", "energy_meV_per_magnetic_atom": -90}, {"order": "spins opposed in all of the Mn2–Mn2 pairs at 2.87 Å, all of the Mn1–Mn2 pairs at 2.96 Å and none at 3.70 Å", "energy_meV_per_magnetic_atom": -81}, {"order": "spins opposed in all of the Mn2–Mn2 pairs at 2.87 Å, all of the Mn1–Mn2 pairs at 2.96 Å and all at 3.70 Å", "energy_meV_per_magnetic_atom": -70}, {"order": "parallel spins", "energy_meV_per_magnetic_atom": 0}]}, "structure": {"cell": {"a": 5.5, "b": 6.123, "c": 6.194, "alpha": 72.74, "beta": 64.37, "gamma": 77.85}, "sites": [["Mn", "2i", 0.0901, 0.3231, 0.183], ["Mn", "2i", 0.3395, 0.3208, 0.657], ["Pd", "1a", 0, 0, 0], ["Pd", "2i", 0.1715, 0.6615, 0.3349], ["Pd", "2i", 0.2506, 0.0019, 0.4994], ["Pd", "2i", 0.3956, 0.6539, 0.8369], ["Pt", "1d", 0.5, 0, 0]], "relaxed_in": "r²SCAN", "starting_structure": "a calculated one from the Alexandria database"}, "ground_state": {"method": "r²SCAN", "program": "dft", "energy_above_hull_meV_per_atom": 53}, "notes_on_the_results": {"notes": ["By their coarse meshes of k-points, the list's energies can be several meV off.", "Spins are opposed in all of the Mn2–Mn2 pairs at 2.80 Å and in all of the Mn1–Mn2 pairs at 2.90 Å. The spins form alternating (010) layers, 2.1 to 3.7 Å apart.", "This is the lowest state found from 34 collinear starts. The list's distances and energies, per Mn, are from rougher runs with fewer k-points, on the structure relaxed from parallel spins. With the two compared states relaxed and with the full k-points, this state lies 97 meV per Mn below parallel spins. The list leaves out further states, from −67 up."]}}